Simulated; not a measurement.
{"formula": "BaFeZnGa2", "space_group": "P4/mmm", "property": "plasma frequency and Fermi velocity", "method": {"name": "r²SCAN", "program": "The DFT code and BoltzTraP2 26.3.1", "known_error": "In our tests on 28 metals, its plasma frequencies missed the measured ones by 13% in the median and were mostly too high, most of all in the magnets Fe and FeSn, at 1.7 and 2.6 times the measured."}, "notes": ["BoltzTraP2 interpolated the bands from 4531 irreducible k-points. The sums over the Fermi surface are at 300 K, without spin–orbit coupling. The plasma frequency is Drude's, unscreened. All electrons are taken to have one mean free path λ, which isn't calculated. Correlations that make electrons heavier are left out.", "These are the figures of the magnetic order that is given, and can change much with that order.", "The remaining notes are on the crystal's structure and ground state.", "r²SCAN puts the magnetic metals Cr, Fe and Co too low in energy beside many of their compounds, so one that has been made can seem unstable, most of all where that element is among its competing phases.", "r²SCAN can give a metal moments that are too large, or that the real one lacks, and can choose the wrong order."], "values": {"plasma_frequency_eV": 1.57, "rms_fermi_velocity_1e5_m_per_s": 4.06, "resistivity_times_mean_free_path_1e-16_ohm_m2": 86.1, "lowest_plasma_frequency_eV": 1.34, "highest_plasma_frequency_eV": 1.68, "resistivity_times_mean_free_path_along_best_axis_1e-16_ohm_m2": 76.8, "resistivity_times_mean_free_path_along_worst_axis_1e-16_ohm_m2": 114}, "structure": {"cell": {"a": 4.713, "c": 4.872}, "sites": [["Ba", "1a", 0, 0, 0], ["Fe", "1d", 0.5, 0.5, 0.5], ["Zn", "1c", 0.5, 0.5, 0], ["Ga", "2e", 0, 0.5, 0.5]], "relaxed_in": "r²SCAN", "starting_structure": "a calculated one from the Alexandria database"}, "ground_state": {"method": "r²SCAN", "program": "dft", "energy_above_hull_meV_per_atom": 132, "magnetic_order": "antiferromagnetic"}, "notes_on_the_results": {"notes": ["The plasma frequency is 1.68 eV in the ab plane and 1.34 along c, with a root mean square of 1.57. On their own k-mesh, these sums have 0.12 states per eV and atom at the Fermi level.", "The resistivity times λ is 76.8 × 10⁻¹⁶ Ω m² in the ab plane and 114 along c, with a harmonic mean of 86.1."]}, "run_times": {"this_property": ["r²SCAN single point with band energies, 15 runs (10 atoms, 432 k-points, spin-polarised): from 19 s (bands at 102 k-points) to 2.1 min (bands at 820 k-points) on 16 vCPUs (Intel Xeon), summing to 16 min.", "BoltzTraP2, band interpolation and Boltzmann transport, 5 runs (10 atoms, 6 bands): from 3 s (244 irreducible k-points) to 20 s (1,639 irreducible k-points) on 4 vCPUs, summing to 39 s.", "BoltzTraP2, band interpolation and Boltzmann transport (10 atoms, 6 bands, 4,531 irreducible k-points): 99 s on 32 vCPUs (Intel Xeon).", "Together these used 5.2 vCPU-hours."]}}